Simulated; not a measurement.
{"formula": "Na2PtC2", "space_group": "P-3m1", "property": "infrared spectrum", "method": {"name": "r²SCAN, from the harmonic vibrations at Γ and the Born charges", "program": "dft", "known_error": "In our tests of r²SCAN on 200 measured infrared and Raman lines of 41 crystals, half of the frequencies were within 1.6% and nine in ten within 7%, soft ones worst, but no intensity was compared with a measurement."}, "notes": ["By symmetry, the optical modes are 2A1g + 2Eg, seen in Raman spectra alone; and 2A2u + 2Eu, seen in infrared spectra alone.", "Only a few kinds of bond are examined in naming a mode's motion, so it may also stretch others.", "The lines are at their harmonic, transverse frequencies. Stability away from Γ wasn't calculated. Intensities are areas, averaged over directions and for a mole of the formula as it's written. A relative one has the largest as 100, and is null where symmetry forbids the line. Brackets give the direction of the field that is absorbed. Only the main shares of the kinetic energy are given.", "The remaining notes are on the crystal's structure and ground state.", "The ground state's two gaps alone don't show whether spin–orbit coupling has inverted the bands.", "In an intermetallic compound, boride, carbide or silicide of a transition metal, the gap in r²SCAN can be too wide as well as too narrow.", "With spin–orbit coupling a gap in r²SCAN is usually too narrow, unless the bands are inverted, so it needn't be nearer the real one than the gap without."], "caution": "Some of these results are doubtful; see the notes after them.", "values": {"infrared_active_lines": 4, "strongest_line_cm-1": 561, "its_intensity_km_per_mol": 287, "total_intensity_km_per_mol": 730, "highest_polar_longitudinal_frequency_cm-1": 568, "lines": [{"frequency_cm-1": 92, "symmetry": "A2u (∥ c)", "relative_intensity": 33, "raman_active": false, "kinetic_energy": "Na 83%, Pt 15%"}, {"frequency_cm-1": 160, "symmetry": "A1g", "relative_intensity": null, "raman_active": true, "kinetic_energy": "Na 100%"}, {"frequency_cm-1": 172, "symmetry": "Eu (⊥ c)", "relative_intensity": 71, "raman_active": false, "kinetic_energy": "Na 79%, Pt 21%"}, {"frequency_cm-1": 179, "symmetry": "Eg", "relative_intensity": null, "raman_active": true, "kinetic_energy": "Na 97%"}, {"frequency_cm-1": 352, "symmetry": "Eu (⊥ c)", "relative_intensity": 50, "raman_active": false, "kinetic_energy": "C 91%", "motion": "shifts C₂ groups"}, {"frequency_cm-1": 415, "symmetry": "Eg", "relative_intensity": null, "raman_active": true, "kinetic_energy": "C 97%", "motion": "turns C₂ groups"}, {"frequency_cm-1": 561, "symmetry": "A2u (∥ c)", "relative_intensity": 100, "raman_active": false, "kinetic_energy": "C 89%", "motion": "shifts C₂ groups"}, {"frequency_cm-1": 1854, "symmetry": "A1g", "relative_intensity": null, "raman_active": true, "kinetic_energy": "C 100%", "motion": "stretches C–C"}]}, "structure": {"cell": {"a": 4.484, "c": 5.189}, "sites": [["Na", "2d", "1/3", "2/3", 0.272], ["Pt", "1a", 0, 0, 0], ["C", "2c", 0, 0, 0.3781]], "relaxed_in": "r²SCAN", "starting_structure": "a calculated one from the Materials Project"}, "measured": ["The measured highest Raman-active phonon that isn't an LO mode is 1845 cm⁻¹, by Raman spectroscopy (quoted by Krüger, thesis, 2023).", "A measured frequency includes anharmonicity, which a harmonic one leaves out, and a mode that the measurement doesn't see can lie higher."], "ground_state": {"method": "r²SCAN", "program": "dft", "energy_above_hull_meV_per_atom": 0, "magnetic_order": "none"}, "notes_on_the_results": {"notes": ["The Born charges, as means over directions and each element's atoms, are 1.09 for Na, −2.17 for Pt and −0.01 for C. A line's dipole needn't follow from the mean Born charges, since their principal values run from −4.24 to −1.13 for Pt and from −0.58 to 1.14 for C.", "Spin–orbit coupling more than halves the gap in r²SCAN, so these values, which leave it out, may be far off."]}, "run_times": {"this_property": ["r²SCAN DFPT Γ-point phonons, permittivity and Born charges with their ground state (5 atoms, 525 k-points, 1,944-point k-mesh for the density and further k-points of its own for the field's response): 29 s on 16 vCPUs (AMD EPYC)."]}}